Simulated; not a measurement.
{"fragment": "CH3NCH2", "formula": "C2H5N", "face": "HfN(100)", "about": "Part of a network of reactions for the thermal atomic layer deposition of HfN on itself. The slab was cut from the crystal at rev-vdW-DF2's lattice (a = 4.529 Å), and is 6.9 Å thick, with its lowest 50% of atoms held and Hf and N outermost. In rev-vdW-DF2 it had the lowest surface energy of 6 endings with the film's own formula, of 6 low-index faces that aren't polar, each in its smallest cell. In rev-vdW-DF2's tests of this slab with Cl, CO and an adatom, a finer k-mesh than the energies' moved an energy of adsorption by up to 0.02 eV (1.1%), a wider cell (where the site was the same) by 0.01 eV (0.6%), and more held layers by 0.07 eV (3.0%), where the percentages are of those energies' mean size. Its low work function can bring the program's warning of density in the vacuum, but 7.5 Å more vacuum moved the energies of NH₃, NH₂ and Br by at most 0.001 eV (0.1% of their binding). Vibrations are taken on a rigid slab, so by the reduced mass the stretch of a bond to one of its N, other than H's, can be a quarter or more too low.", "method": "Plane-wave PAW DFT. rev-vdW-DF2 made the structures and vibrations, from starts that learned potentials proposed, and r²SCAN+rVV10, optB88-vdW and RPBE are single points on those structures. optB88-vdW is close kin to rev-vdW-DF2, so their agreement shows little, and RPBE has no dispersion, so it binds large fragments too weakly. A star marks what is adsorbed. Each fragment is alone in its cell on a clean face, where a film that grows is crowded and rough. Energies are electronic, with no zero-point energy unless they say so. The slab is Hf40N40, with its lowest 40 atoms held, in a cell of 1.03 nm² by 25 Å, with a dipole correction. Its k-mesh is 2×2 shifted for structures and 3×3 for energies, which are extrapolated from a Gaussian smearing of 0.2 eV. Each energy had a search for lower electronic states. rev-vdW-DF2's also tested for a magnet, and the other methods have spin only where it found one. Free molecules and solids were relaxed in rev-vdW-DF2 too, in cells and meshes of their own, and each method has one cutoff for them and the slab. Atoms count as bonded within 1.22 times the sum of their covalent radii plus 0.1 Å, and hollows of different stacking aren't told apart. Wavenumbers are with the slab held still, so by the reduced mass the stretch of a bond to one of its atoms is too low, by up to about half where that atom is much the lighter.", "search": "The learned potential PET-MAD relaxed 112 starts, which were made by docking it at random sites. It then tried 64 changes to the lowest. Another learned potential relaxed 144 more starts. DFT relaxed 4 of the proposed structures.", "known_errors": ["Against 9 binding energies of H, O and small molecules on Ru, Rh and Ir, derived from measurements, the mean absolute error was 0.33 eV (29% of the mean size) in rev-vdW-DF2, 0.49 (43%) in r²SCAN+rVV10, 0.33 (29%) in optB88-vdW and 0.29 (25%) in RPBE. In rev-vdW-DF2, all of them were too strong. RPBE's error is mostly that of NH₃ and two alkanes, which it binds too weakly or not at all. In rev-vdW-DF2, 7 differences between them of over 0.2 eV (0.61 on average) were 25% off, and 100% had the right sign. So rev-vdW-DF2 missed our pass mark (0.2 eV and 25%, with differences under 50% off and 85% right in sign). Trends between faces are barely tested. No measured case had a halogen, a precursor or a large ligand, or was on Mo or a compound.", "A random 75 early fragments were searched again, about three times as hard and from another seed. In rev-vdW-DF2 that found a state over 0.1 eV lower (3% of a mean formation energy) in 6 of them, by at most 0.8 eV. The larger ones among them had had about 50 to 65 starts on PET-MAD, where later ones have 112."], "adsorption_energy_eV": {"reaction": "CH3NCH2(g) → CH3NCH2*", "rev-vdW-DF2": -1.97, "r²SCAN+rVV10": -2.43, "optB88-vdW": -2.15, "RPBE": -1.34, "range": "1.09 eV, 55% of their mean size (0.46 eV without RPBE)", "signs": "agree"}, "formation_energy_eV": {"reaction": "2 CH4(g) + NH3(g) → CH3NCH2* + 3 H2(g)", "rev-vdW-DF2": 1.14, "r²SCAN+rVV10": 1.06, "optB88-vdW": 0.9, "RPBE": 1.98, "range": "1.08 eV, 85% of their mean size (0.24 eV without RPBE)", "signs": "agree"}, "desorption": {"about": "Whole, by detailed balance with an ideal gas, assuming that every collision sticks with no barrier, on 15 sites a nm². It may react sooner. The adsorbate's atoms vibrate harmonically on a rigid slab, with imaginary modes and those under 50 cm⁻¹ raised to that, which understates the entropy of what is loosely bound.", "°C": [200, 300, 400], "rev-vdW-DF2_zero_point_change_on_adsorbing_eV": -0.01, "free_energy_of_adsorption_at_10_Pa_eV": {"rev-vdW-DF2": [-0.72, -0.46, -0.21], "r²SCAN+rVV10": [-1.18, -0.93, -0.67], "optB88-vdW": [-0.9, -0.64, -0.39], "RPBE": [-0.1, 0.16, 0.42]}, "log10_rate_constant_per_s": {"rev-vdW-DF2": [-3.6, 0.0, 2.5], "r²SCAN+rVV10": [-8.5, -4.1, -1.0], "optB88-vdW": [-5.5, -1.6, 1.1], "RPBE": [3.1, 5.5, 7.2], "range": [11.6, 9.6, 8.2], "range_without_RPBE": [4.9, 4.1, 3.5]}}, "in_rev-vdW-DF2": {"bonded": "C to 1 Hf; N to 1 Hf", "bonds_to_the_slab_Å": {"C1–Hf(s)": [2.36], "N4–Hf(s)": [2.04]}, "own_bonds_Å": {"C1–H2": 1.12, "C1–H3": 1.12, "C1–N4": 1.47, "N4–C5": 1.44, "C5–H6": 1.11, "C5–H7": 1.1, "C5–H8": 1.11}, "bader_charge_e": -1.09, "bader_charges_e": {"C1": -0.11, "H2": -0.05, "H3": -0.05, "N4": -1.16, "C5": 0.36, "H6": -0.02, "H7": -0.03, "H8": -0.02}, "work_function_eV": {"clean": 2.87, "with_it": 3.2}, "d_band_centre_of_the_bonded_atoms_when_clean_eV": 1.44, "largest_move_of_a_slab_atom_Å": 0.34, "wavenumbers_cm-1": "62 141 157 189 197 276 370 485 529 877 1040 1071 1111 1134 1186 1365 1392 1413 1445 2749 2778 2838 2868 2941", "poses_and_their_eV_above_it_on_the_structures_mesh": [["C to 1 Hf; N to 1 Hf", 0.0], ["N to 1 Hf", 0.65]], "structure_Å": "C1 0.00 0.00 2.18; H2 0.74 0.62 2.75; H3 -0.96 0.05 2.76; N4 0.46 -1.40 2.15; C5 0.67 -2.01 3.44; H6 -0.26 -2.03 4.04; H7 1.02 -3.06 3.32; H8 1.43 -1.47 4.04; Hf(s) -0.33 1.00 0.07; Hf(s) 0.66 -1.97 0.19"}, "run_times": ["a search for a fragment's poses with the learned potential PET-MAD (88 atoms): 685 s on 16 vCPUs (Intel Xeon).", "relaxations with a learned potential, and not DFT (88 atoms): 23 s on one shared H100.", "rev-vdW-DF2 relaxation of a slab, 5 runs (80 to 88 atoms): 41 to 289 s each on 16 vCPUs (AMD EPYC, Intel Xeon).", "rev-vdW-DF2 single point on a slab, with a search for lower electronic states, 3 runs (80 to 88 atoms): 50 to 740 s each on 16 vCPUs (AMD EPYC, Intel Xeon).", "r²SCAN+rVV10 single point on a slab, with a search for lower electronic states, 2 runs (80 to 88 atoms): 185 to 407 s each on 16 vCPUs (AMD EPYC, Intel Xeon).", "optB88-vdW single point on a slab, with a search for lower electronic states, 2 runs (80 to 88 atoms): 68 to 115 s each on 16 vCPUs (AMD EPYC).", "RPBE single point on a slab, with a search for lower electronic states, 2 runs (80 to 88 atoms): 60 to 62 s each on 16 vCPUs (AMD EPYC).", "rev-vdW-DF2 force constants of an adsorbate by finite differences in the DFT code, 2 runs (88 atoms): 445 to 1,477 s each on 16 vCPUs (AMD EPYC, Intel Xeon)."]}